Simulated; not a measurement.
{"formula": "LiMoSb2O8", "space_group": "Cmmm", "property": "magnetic ground state among collinear orders", "method": {"name": "r²SCAN+U (U = 2.7 eV on Mo)", "program": "dft", "known_error": "On oxides and halides with a U in our tests, it told rightly whether a magnet has a net moment or is an antiferromagnet in 158 of 184, missed measured ordered moments by 0.3 μB on average, and gave an order to 10 of 11 that really have none. Its competing phases and elements may have used any of our builds. Put on one zero, their energies agreed within 0.13 meV per atom in nine of ten, but about one magnetic run in fifty ended in another state."}, "notes": ["The moments are spins alone, and a site's is that within a sphere whose radius is about 0.4 of its atom's shortest bond. That holds only a third to three quarters of a 4d or 5d ion's spin.", "The values with spin–orbit coupling rest on a further run, with no atom moved and the spins started along c. All the others leave it out.", "The gap in r²SCAN+U may be too narrow, but a U on Mo or W can also open a gap in a crystal that is really a metal.", "A U can give moments to a compound with one d electron that really has none, as it does the metal SrVO₃, and VO₂, whose ions really pair."], "caution": "Some of these results are doubtful; see the notes after them.", "values": {"magnetic_order": "antiferromagnetic", "kind_of_order_is_decided_in_this_method": true, "net_moment_μB_per_formula_unit": 0.0, "site_moments_μB": {"Mo": [0.52, -0.52]}, "with_spin_orbit": {"sizes_of_spin_moments_μB": {"Mo": 0.52}}, "without_it_on_the_same_k_points": {"sizes_of_spin_moments_μB": {"Mo": 0.52}}, "list_of_orders": [{"order": "the ground state's order (spins opposed in all of the Mo–Mo pairs at 4.70 Å and all at 6.12 Å)", "energy_meV_per_magnetic_atom": -9.2}, {"order": "spins opposed in all of the Mo–Mo pairs at 4.70 Å and none at 6.12 Å", "energy_meV_per_magnetic_atom": -8.9}, {"order": "spins opposed in half of the Mo–Mo pairs at 4.70 Å and all at 6.12 Å", "energy_meV_per_magnetic_atom": -6.5}, {"order": "spins opposed in half of the Mo–Mo pairs at 4.70 Å and none at 6.12 Å", "energy_meV_per_magnetic_atom": -6.1}, {"order": "parallel spins", "energy_meV_per_magnetic_atom": 0}]}, "structure": {"cell": {"a": 6.593, "b": 6.71, "c": 6.121}, "sites": [["Li", "2a", 0, 0, 0], ["Mo", "2d", 0, 0, 0.5], ["Sb", "4l", 0, 0.5, 0.2435], ["O", "4i", 0, 0.3077, 0], ["O", "4j", 0, 0.3054, 0.5], ["O", "8o", 0.2036, 0, 0.2745]], "relaxed_in": "r²SCAN+U (U = 2.7 eV on Mo)", "starting_structure": "a calculated one from the Alexandria database"}, "ground_state": {"method": "r²SCAN+U", "program": "dft", "energy_above_hull_meV_per_atom": 68}, "notes_on_the_results": {"notes": ["By their coarse meshes of k-points, the list's energies can be several meV off.", "Spins are opposed in all of the Mo–Mo pairs at 4.70 Å and in all at 6.12 Å.", "This is the lowest state found from seven collinear starts. The list's distances and energies, per Mo, are from rougher runs with fewer k-points, on the structure relaxed from parallel spins. With the full k-points, and relaxed only where that promised a gain, this state lies 9.2 meV per Mo below parallel spins. Relaxing this order promised next to no gain, so its structure is the one to which the parallel start relaxed. The list leaves out further states, from −0.3 up.", "The electrons with a U may settle in several states, and this is the lowest that a search found in this cell."]}}